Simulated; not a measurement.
{"formula": "Ba2ZnMoO6", "space_group": "Fm-3m", "property": "point defect", "of": {"defect": "interstitial H"}, "method": {"name": "HSE06 supercell at one k-point, with the atoms held where r²SCAN left them after a search in PBEsol, and corrected for its size", "program": "VASP 6.6.1, with our DFT code for the band gap and the permittivities, and pydefect 0.10.1 for the correction", "known_error": "This sort of defect wasn't checked systematically, but donors' levels deeper than 0.1 eV were 0.3 eV from measured ones on average, and anion vacancies' 0.5 eV."}, "notes": ["Charges from +1 to −1 were calculated, in a supercell of 60 atoms whose images lie 9.9 Å apart. There, at one mean-value k-point, away from Γ, VASP relaxed nine defect structures with PBEsol, and then, with r²SCAN, the best at each charge that the defect held. A relaxation stops, often at its first step in the second functional, once it is predicted to gain under 4 meV more in the first or 8 meV in the second, and that gain is counted. One that runs out of steps may have up to 50 meV left. The size correction (after Kumagai and Oba) uses a static permittivity of 39.", "Only its likeliest places were calculated, so a lower one may have been missed. Only the nearest neighbours are listed, so longer bonds may be left out.", "In such a compound of Mo, HSE06's gap may be too wide as well as too narrow, and the levels' depths err with it.", "The remaining notes are on the crystal's structure and ground state.", "The gap in r²SCAN is typically 20 to 30% too narrow, by our tests."], "structure": {"cell": {"a": 8.111}, "sites": [["Ba", "8c", 0.25, 0.25, 0.25], ["Zn", "4a", 0, 0, 0], ["Mo", "4b", 0.5, 0.5, 0.5], ["O", "24e", 0.2626, 0, 0]], "relaxed_in": "r²SCAN", "starting_structure": "a calculated one from the Materials Cloud three-dimensional crystals database, as copied in the data set Massive Atomic Diversity"}, "values": {"host_band_gap_eV": 3.62, "stable_charges": [1, 0], "further_charges_may_be_stable": true, "transition_levels": [{"charges": "+1/0", "above_valence_band_eV": 3.21, "below_conduction_band_eV": 0.41}]}, "ground_state": {"method": "r²SCAN", "program": "our DFT code", "energy_above_hull_meV_per_atom": 0, "magnetic_order": "none"}, "notes_on_the_results": {"notes": ["VASP then ran HSE06 on two of the defect's structures and on the perfect cell, with the atoms held. Those are the states that were stable in r²SCAN or might become so, and the hybrid hasn't tested any other charge. The valence-band top is the perfect cell's highest level, moved by r²SCAN's step from its k-point to the true top, and the gap of 3.6 eV is HSE06's by our DFT code.", "As the Fermi level rises through the gap, the defect's charge goes from +1 to 0. (+1/0) lies 3.21 eV above the valence-band top and 0.41 eV below the conduction-band bottom. No negative state was found to be stable in the gap (but no starting structure put a second electron into the first one's distortion).", "Counting from the valence-band top, the study from r²SCAN's energies, in the same gap, has (+1/0) at 2.97 eV. That study's energy at a charge of 0 isn't plain r²SCAN's, whose self-interaction tends to spread a carrier. The trapped electron's energy is taken from its orbital, as calculated in the same structure without that carrier.", "At a charge of +1, it has 1 O at 0.98 Å. At a charge of 0, with one unpaired electron and 79% of the atoms' spin on one Mo, it has 1 O at 0.98 Å.", "With self-interaction taken out, the study in r²SCAN traps an electron 0.66 eV from the conduction-band bottom, at a charge of 0. Methods can differ by half an eV or more on such a carrier, even on one structure."]}, "run_times": {"this_property": ["Our DFT code, r²SCAN single point (10 atoms, 4×4×4 k-mesh): 4 s on 4 vCPUs (Intel Xeon 6975P-C).", "Our DFT code, HSE06 single point with band energies (10 atoms, 4×4×4 k-mesh, bands at 2 k-points): 24 s on 16 vCPUs (AMD EPYC).", "Our DFT code, r²SCAN single point with band energies (10 atoms, 5×5×5 k-mesh, bands at 4 k-points): 4 s on 4 vCPUs (AMD EPYC).", "Our DFT code, r²SCAN DFPT Γ-point phonons, permittivity and Born charges with their ground state (10 atoms, 5×5×5 k-mesh, further k-points of its own for the field's response): 19 s on 16 vCPUs (AMD EPYC).", "pydefect, finite-size charge corrections, 16 runs: 2 s each on 4 vCPUs, summing to 32 s.", "Its runs, timed or not, include those on the perfect crystal, and the semilocal search for the defect's structures."]}}